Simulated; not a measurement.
{"formula": "BaCu2F8", "space_group": "I-4", "property": "band gap", "method": {"name": "HSE06, without phonons or spin–orbit coupling, but for the values that name the coupling", "program": "dft", "known_error": "In our one test on a compound with trivalent Cu, Ag or Au, the mixed-valent AgO, HSE06's gap was a few tenths of an eV narrower than the measured one, though it often overstates other metals' gaps between d levels."}, "notes": ["If this gap lies between the filled and the empty d levels of Cu, HSE06 may overstate it, since in pyrite it sets such levels over 1 eV farther apart than GW does (Zhang and Jiang, 2021, Front. Chem. 9, 747972).", "HSE06's band edges were sought on its k-mesh, at points where the ground state's bands lie at or near their edges, and where its own levels pointed to a narrower gap. So a place that symmetry doesn't fix is usually taken from those bands, and is only rough.", "Coordinates of k are in the reciprocal axes of the conventional cell."], "caution": "The crystal's structure or ground state is in some doubt; see the notes after the results.", "structure": {"cell": {"a": 9.422, "c": 7.139}, "sites": [["Ba", "2a", 0, 0, 0], ["Ba", "2c", 0, 0.5, 0.25], ["Cu", "8g", 0.1611, 0.2127, 0.6198], ["F", "8g", 0.0139, 0.8211, 0.689], ["F", "8g", 0.0497, 0.7904, 0.2799], ["F", "8g", 0.1199, 0.6154, 0.9611], ["F", "8g", 0.1632, 0.2608, 0.0441]], "relaxed_in": "r²SCAN", "starting_structure": "a guess, made by putting other elements into another crystal's structure, and relaxing or resizing it with learned potentials"}, "values": {"band_gap_eV": 4.03, "gap_type": "indirect, but nearly direct", "valence_top_at": "zone-boundary point k = (1, 0, 0)", "conduction_bottom_at": "near k = (0.28, 0.47, 0)", "least_direct_gap_eV": 4.05, "least_direct_gap_at": "near k = (0.26, 0.53, 0)", "band_gap_with_spin_orbit_eV": 4.01}, "ground_state": {"method": "r²SCAN", "program": "dft", "energy_above_hull_meV_per_atom": 63, "band_gap_eV": 1.94, "magnetic_order": "none"}, "notes_on_the_results": {"notes": ["The gap with spin–orbit coupling is HSE06's, less the 0.02 eV that the coupling takes from the gap in r²SCAN on this structure.", "In hindsight, the test on AgO probably shows no error of HSE06's.", "The remaining notes are on the crystal's structure and ground state.", "Learned potentials relaxed some other structures of this formula and put them higher, and DFT didn't calculate them, so one may still be lower."]}, "run_times": {"this_property": ["HSE06 single point with band energies (22 atoms, 45 k-points, bands at 6 k-points): 51 s on 16 vCPUs (AMD EPYC).", "r²SCAN+SOC single point with band energies (22 atoms, 32 k-points, with a search for the band edges over many further k-points): 54 s on 16 vCPUs (AMD EPYC).", "Together these used 28 vCPU-minutes.", "Of these, the runs added for a study of the band edges with spin–orbit coupling (methods run: r²SCAN+SOC) used 14 vCPU-minutes.", "A calculation may also rest on runs that weren't added for it."]}}